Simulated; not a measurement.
{"formula": "C18H18ClNOS", "space_group": "P-1", "property": "spin–orbit splittings at the band edges", "method": {"name": "r²SCAN with spin–orbit coupling", "program": "dft", "known_error": "In our tests on 11 semiconductors with no atom heavier than tellurium, r²SCAN's split-off energies were typically 5% under the measured ones (in Carrier and Wei, arXiv:cond-mat/0403409), while its gaps are usually too narrow, and its spin splittings have had only one test against measurement (Sakano et al., arXiv:1205.3005)."}, "notes": ["The bands, and so the gap, were made self-consistent with spin–orbit coupling, with no atom moved.", "The crystal has an inversion, which with time reversal keeps every level twofold, so no band's spins are split.", "Coordinates of k are in the reciprocal axes of the conventional cell.", "The remaining notes are on the crystal's structure and ground state.", "In a crystal of molecules, the gap in r²SCAN+rVV10 was typically 35 to 45% narrower than by G₀W₀ in our tests."], "values": {"r²SCAN_gap_without_the_coupling_eV": 2.4, "r²SCAN_gap_with_the_coupling_eV": 2.4, "valence_top_at": "near k = (−0.33, 0.42, 0.12)", "conduction_bottom_at": "zone-boundary point k = (0.5, 0.5, 0)", "valence_spin_splitting_meV": 0, "valence_spin_splitting_coefficient_α_eV_Å": 0, "conduction_spin_splitting_meV": 0, "conduction_spin_splitting_coefficient_α_eV_Å": 0}, "structure": {"cell": {"a": 6.149, "b": 8.078, "c": 16.432, "alpha": 76.35, "beta": 84.17, "gamma": 78.36}, "sites": [["C", "2i", 0.0082, 0.2754, 0.4142], ["C", "2i", 0.0529, 0.652, 0.802], ["C", "2i", 0.0802, 0.9794, 0.6274], ["C", "2i", 0.0783, 0.6923, 0.9425], ["C", "2i", 0.1471, 0.2311, 0.0575], ["C", "2i", 0.1741, 0.6328, 0.8718], ["C", "2i", 0.1698, 0.2676, 0.1978], ["C", "2i", 0.1861, 0.3247, 0.3611], ["C", "2i", 0.2117, 0.6793, 0.016], ["C", "2i", 0.2705, 0.2109, 0.1264], ["C", "2i", 0.2725, 0.4633, 0.383], ["C", "2i", 0.267, 0.2882, 0.6981], ["C", "2i", 0.3063, 0.8485, 0.5199], ["C", "2i", 0.3209, 0.2172, 0.7807], ["C", "2i", 0.3692, 0.6366, 0.2384], ["C", "2i", 0.4177, 0.5669, 0.3221], ["C", "2i", 0.4022, 0.392, 0.6463], ["C", "2i", 0.4966, 0.7481, 0.1871], ["H", "2i", 0.0463, 0.6432, 0.5408], ["H", "2i", 0.0804, 0.1047, 0.5837], ["H", "2i", 0.0765, 0.017, 0.3355], ["H", "2i", 0.1333, 0.6064, 0.7475], ["H", "2i", 0.197, 0.8067, 0.0303], ["H", "2i", 0.1213, 0.2627, 0.6749], ["H", "2i", 0.2179, 0.9546, 0.6683], ["H", "2i", 0.2262, 0.1858, 0.0026], ["H", "2i", 0.2282, 0.6072, 0.2135], ["H", "2i", 0.1518, 0.594, 0.0722], ["H", "2i", 0.2901, 0.9738, 0.4754], ["H", "2i", 0.3488, 0.5732, 0.8699], ["H", "2i", 0.3217, 0.745, 0.4864], ["H", "2i", 0.3874, 0.6294, 1.0034], ["H", "2i", 0.3675, 0.4425, 0.5808], ["H", "2i", 0.445, 0.1505, 0.1255], ["H", "2i", 0.4558, 0.8306, 0.5541], ["H", "2i", 0.4559, 0.8068, 0.1229], ["O", "2i", 0.2328, 0.4985, 0.4531], ["N", "2i", 0.1124, 0.8465, 0.5789], ["S", "2i", 0.3379, 0.2218, 0.2846], ["Cl", "2i", 0.1586, 0.0791, 0.8438]], "relaxed_in": "r²SCAN+rVV10", "starting_structure": "a measured one from the Crystallography Open Database"}, "ground_state": {"method": "r²SCAN+rVV10", "program": "dft", "energy_above_hull_meV_per_atom": 209, "magnetic_order": "none"}, "notes_on_the_results": {"notes": ["Without the coupling, neither edge is a threefold level that lies clear of the other bands, so no split-off energy is given.", "The remaining notes are on the crystal's structure and ground state.", "Its volume ends 8% smaller than in the measured structure from which it began. The calculation leaves out thermal and zero-point expansion."]}, "run_times": {"this_property": ["r²SCAN single point, 2 runs (80 atoms): 20 s (18 k-points) and 46 s (48 k-points) on 16 vCPUs (Intel Xeon).", "r²SCAN single point with band energies, 2 runs (80 atoms, 18 k-points): 37 s (bands at 45 k-points) and 48 s (bands at 58 k-points) on 16 vCPUs (Intel Xeon).", "r²SCAN+SOC single point with band energies (80 atoms, 18 k-points, with a search for the band edges over many further k-points): 52 s on 16 vCPUs (Intel Xeon).", "Together these used 54 vCPU-minutes."]}}